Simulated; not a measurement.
{"formula": "Mg2Cu3Ga4", "space_group": "Fmmm", "property": "optical response and colour of a metal", "method": {"name": "r²SCAN", "program": "dft", "known_error": "In our tests on 21 metals, its reflectance near 633 nm missed the measured one by 4 percentage points in the median, but by 19 to 28 in copper, TiN and AuAl₂, and in an earlier test by 38 in VN."}, "notes": ["The spectrum is that of independent particles, without local fields or spin–orbit coupling. The free electrons' damping isn't calculated, but taken as 0.1 eV. The transitions between bands are smeared by 0.1 eV, and their lifetimes, which would smooth peaks and dips, are left out.", "A reflectance is a flat surface's at normal incidence, and the colour is that of its mirror reflection in daylight. They and ε are means over polarisations. The film is free-standing and has that mean ε, and the sunlight is AM1.5G. The sphere is far smaller than the wavelength, and a value for a range is a mean over photon energy.", "r²SCAN puts the filled d bands of Cu too high, so any transitions from them begin too low, in a true metal by some tenths of an eV.", "The lowest plasmon is taken as the first energy at which ε₁ rises through zero with an ε₂ under 2, or under 5 if that zero is sharp. The strongest peak of energy loss can lie far higher. Over 8 eV ε₁ often grazes zero, so the plasmon can be many eV wide, and another zero could have counted. Its energy hasn't been tested against measurement."], "values": {"unscreened_plasma_energy_of_free_electrons_eV": 5.94, "least_unscreened_plasma_energy_over_polarisations_eV": 5.72, "polarisation_of_plasmon_and_onset": "none, as they are those of the mean ε", "lowest_plasmon_eV": 14.22, "interband_onset_eV": null, "reflectance_percent": {"450 nm": 75, "550 nm": 74, "633 nm": 75, "650 nm": 75}, "permittivity_at_633_nm": {"ε1": -23, "ε2": 37}, "interband_ε2": {"0.5 eV": 65, "0.75 eV": 50, "1 eV": 52, "1.25 eV": 54, "1.5 eV": 54, "2 eV": 34, "3 eV": 14, "5 eV": 4.6}, "plasmonic_quality_−ε1/ε2_at_633_nm": 0.64, "colour_CIELAB": {"L*": 89, "a*": 1, "b*": 0, "C*": 1}, "sunlight_absorbed_by_an_opaque_piece_percent": 26, "daylight_through_a_10_nm_film_percent": 12, "width_of_hyperbolic_range_eV": 0.0, "absorption_of_a_small_sphere_in_water_um2_per_um3": {"400 to 700 nm": 8.5, "700 to 1350 nm": 2.5}, "mean_interband_ε2_from_800_to_2500_nm": 54}, "structure": {"cell": {"a": 5.277, "b": 8.464, "c": 12.397}, "sites": [["Mg", "8i", 0, 0, 0.3797], ["Cu", "4a", 0, 0, 0], ["Cu", "8e", 0.25, 0.25, 0], ["Ga", "16m", 0, 0.165, 0.1665]], "relaxed_in": "r²SCAN", "starting_structure": "a calculated one from the Alexandria database"}, "ground_state": {"method": "r²SCAN", "program": "dft", "energy_above_hull_meV_per_atom": 41, "magnetic_order": "none"}, "notes_on_the_results": {"notes": ["The free electrons' plasma energy is 5.94 eV (6.0 along a, 6.1 along b and 5.7 along c). With the transitions between bands, the lowest plasmon lies at 14.22 eV, where the mean ε₁ rises through zero and ε₂, with the free electrons' part, is 0.48.", "The mean ε₂ of the transitions between bands is already over 1 at 0.3 eV, the lowest energy that is looked at, so no onset is given. A clear window, in which it stays under 1 just above the plasmon, is looked for only where the plasmon lies under 5 eV.", "At 633 nm, depending on the polarisation, it reflects 77% along a, 74% along b and 75% along c, a contrast of 2 points by the unrounded values.", "The absorption of a small sphere of it in water has no strong, clear peak between 0.5 and 5 eV, but rises to 89 μm² per μm³ by 5 eV. The sphere's plasmon needs ε₁ near −3.5 and a small ε₂.", "From 0.88 eV to 1.47 eV, ε₁ is negative for one polarisation and positive for another. But to count as hyperbolic it has to be larger in size than ε₂ in both, and no such range is 0.05 eV wide. Within that stretch it comes nearest at 1.15 eV, where ε is −6.8 + 53i along a, −20 + 57i along b and 13 + 54i along c."]}, "run_times": {"this_property": ["r²SCAN single point with independent-particle optics (9 atoms, 525 k-points, 110 bands, k·p interpolation between the k-points): 99 s on 4 vCPUs (AMD EPYC)."]}}